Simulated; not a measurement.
{"formula": "AgTeSe3", "space_group": "C2/m", "property": "plasma frequency and Fermi velocity", "method": {"name": "r²SCAN+rVV10", "program": "The DFT code and BoltzTraP2 26.3.1", "known_error": "In our tests on 28 metals, its plasma frequencies missed the measured ones by 13% in the median and were mostly too high, most of all in the magnets Fe and FeSn, at 1.7 and 2.6 times the measured."}, "notes": ["BoltzTraP2 interpolated the bands from 9770 irreducible k-points. The sums over the Fermi surface are at 300 K, without spin–orbit coupling. The plasma frequency is Drude's, unscreened. All electrons are taken to have one mean free path λ, which isn't calculated. Correlations that make electrons heavier are left out.", "The remaining notes are on the crystal's structure and ground state.", "r²SCAN+rVV10 puts Cu's and Ag's filled d levels too high, so such a compound's gap is typically 0.6 to 1.1 eV too narrow, and can close."], "caution": "Some of these results are doubtful; see the notes after them.", "structure": {"cell": {"a": 15.283, "b": 3.945, "c": 9.763, "beta": 120.17}, "sites": [["Ag", "4i", 0.1723, 0, 0.0653], ["Te", "4i", 0.134, 0, 0.5101], ["Se", "4i", 0.3438, 0, 0.687], ["Se", "4i", 0.3596, 0, 0.2853], ["Se", "4i", 0.4618, 0, 0.0834]], "relaxed_in": "r²SCAN+rVV10", "starting_structure": "a calculated one from the Alexandria database"}, "values": {"plasma_frequency_eV": 0.74, "rms_fermi_velocity_1e5_m_per_s": 2.87, "resistivity_times_mean_free_path_1e-16_ohm_m2": 298, "lowest_plasma_frequency_eV": 0.45, "highest_plasma_frequency_eV": 1.0, "resistivity_times_mean_free_path_along_best_axis_1e-16_ohm_m2": 158, "resistivity_times_mean_free_path_along_worst_axis_1e-16_ohm_m2": 820}, "ground_state": {"method": "r²SCAN+rVV10", "program": "dft", "energy_above_hull_meV_per_atom": 76, "magnetic_order": "none"}, "notes_on_the_results": {"notes": ["The plasma frequency is 1.00 eV along b, 0.67 at 11° from [10−1] and 0.45 at 17° from [101], with a root mean square of 0.74. On their own k-mesh, these sums have 0.066 states per eV and atom at the Fermi level.", "The resistivity times λ is 158 × 10⁻¹⁶ Ω m² along b, 394 at 18° from c and 820 at 18° from the normal to the bc plane, with a harmonic mean of 298.", "In this method it has few carriers, whose number rests on a slight overlap of the bands, so these figures are only rough.", "The remaining notes are on the crystal's structure and ground state.", "The crystal's relaxation began in space group P-1 with 10 atoms in the primitive cell, and ended within 0.03 Å of the higher symmetry of space group C2/m."]}, "run_times": {"this_property": ["r²SCAN+rVV10 single point with band energies, 17 runs (10 atoms, 180 k-points): from 20 s (bands at 164 k-points) to 2.0 min (bands at 1,396 k-points) on 16 vCPUs (AMD EPYC), summing to 14 min.", "BoltzTraP2, band interpolation and Boltzmann transport, 3 runs (10 atoms): from 2 s (2 bands, 164 irreducible k-points) to 6 s (3 bands, 1,142 irreducible k-points) on 4 vCPUs (AMD EPYC), summing to 10 s.", "BoltzTraP2, band interpolation and Boltzmann transport, 2 runs (10 atoms, 3 bands): 24 s (3,538 irreducible k-points) and 3.5 min (9,770 irreducible k-points) on 32 vCPUs.", "Together these used 5.9 vCPU-hours."]}}